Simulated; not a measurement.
{"formula": "Cs4Mg3H10", "space_group": "Cmce", "property": "refractive index and optical absorption", "method": {"name": "r²SCAN by independent particles, moved to HSE06's gap, without excitons, local fields, phonons or spin–orbit coupling", "program": "dft", "known_error": "In our tests on 54 crystals with direct gaps over 1.2 eV, it missed the refractive index measured below the gap by 3% on average, while Abbe numbers were about a quarter too high, and absorption near the edge was often only half the measured."}, "notes": ["Coordinates of k are in the reciprocal axes of the conventional cell.", "The remaining notes are on the crystal's structure and ground state.", "The measured crystal that matches it was made under high pressure, and may be only metastable at normal pressure.", "The gap in r²SCAN is typically 20 to 30% too narrow, by our tests."], "structure": {"cell": {"a": 6.236, "b": 14.729, "c": 13.708}, "sites": [["Cs", "8f", 0, 0.0464, 0.3609], ["Cs", "8f", 0, 0.2459, 0.1056], ["Mg", "4a", 0, 0, 0], ["Mg", "8f", 0, 0.1168, 0.8441], ["H", "8e", 0.25, 0.3918, 0.25], ["H", "8f", 0, 0.0235, 0.1416], ["H", "8f", 0, 0.2553, 0.3535], ["H", "16g", 0.2056, 0.0945, 0.9603]], "relaxed_in": "r²SCAN", "starting_structure": "a measured one, of the deuterated compound, from the Crystallography Open Database"}, "values": {"refractive_index_at_long_wavelengths": 1.78, "electronic_permittivity": 3.15, "refractive_index_at_589_nm": 1.82, "refractive_index_at_589_nm_by_polarisation": {"along a": 1.83, "along b": 1.82, "along c": 1.82}, "birefringence_at_long_wavelengths": 0.01, "birefringence_at_589_nm": 0.01, "abbe_number": 24, "onset_of_direct_absorption_at_1_per_μm_eV": 4.56, "onset_above_band_gap_eV": 0.29, "onset_of_direct_absorption_at_10_per_μm_eV": 5.04, "direct_absorption_at_589_nm_per_μm": 0, "efficiency_of_an_ideal_solar_cell_0.5_μm_thick_by_direct_absorption_percent": 0.0}, "ground_state": {"method": "r²SCAN", "program": "dft", "energy_above_hull_meV_per_atom": 0, "magnetic_order": "none"}, "notes_on_the_results": {"notes": ["Every transition is moved up by 0.51 eV, which makes the least direct gap 4.41 eV, as in HSE06. The band gap in HSE06 is 4.27 eV, and without phonons nothing is absorbed between the two.", "The transition across r²SCAN's least direct gap, at a point near k = (0.4, 0, 0), is forbidden or nearly so: its Kane energy 2|p|²/m is under 0.01 eV. The first transition at that point whose mean Kane energy is 1 eV or more lies 0.78 eV higher.", "Some polarisation reaches 1 per μm at 4.53 eV, and at 4.66 eV all of them do, a spread of 0.13 eV. By axis, it is first reached at 4.66 eV along a, 4.53 eV along b and 4.57 eV along c.", "Up to 11 eV, the mean ε₂, smoothed, has a peak of 5.8 at 6.5 eV.", "The onsets share the error of HSE06's gap. In our tests on crystals other than halides to which it gave 4 to 6 eV, HSE06 missed 14 measured band gaps by 0.4 eV on average, nearly always too narrow, and 28 edges of absorption by as much, either way."]}, "run_times": {"this_property": ["HSE06 single point with band energies (34 atoms, 12 k-points, bands at 6 k-points): 34 s on 16 vCPUs (AMD EPYC).", "r²SCAN single point with independent-particle optics, 2 runs (34 atoms, 24 k-points): 26 s (1 k-point for the optics, 66 empty bands) and 9.5 min (123 empty bands) on 4 vCPUs (AMD EPYC).", "Together these used 49 vCPU-minutes."]}}